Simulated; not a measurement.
{"material": "Hf0.75Zr0.25O2 with Ca on 3.12% of the cation sites and compensating vacancies on 1.56% of the O sites, stress-free", "series": ["Fluorite oxides with 1 Ca on cation sites and 1 anion vacancy, in a cell of 32 formula units, stress-free: the host changes", "Hf0.75Zr0.25O2 with 1 X on cation sites and 1 anion vacancy, in a cell of 32 formula units, stress-free: the element X changes", "Hf0.75Zr0.25O2 with n Ca on cation sites and n anion vacancies, in a cell of 32 formula units, stress-free: the number n changes"], "method": "Plane-wave PAW DFT in our DFT code, with static nuclei, in a neutral periodic cell of 32 formula units, Hf23Zr8CaO63. Structures were searched with the learned potential PET-MAD, which also proposed the steps, and relaxed on r²SCAN+rVV10's forces at the k-point (¼, ¼, ¼). Values in r²SCAN, PBEsol and LDA are each relaxed again in that functional, on its own lattice, and HSE06's are single points on the r²SCAN+rVV10 structures. Energies, gaps and charges are taken on four k-points that include Γ, after a search for lower electronic states, which also tries spin in the main method, and in the others if the gap is narrow. A gap is between the last filled and the first empty level there, a defect's included. The smooth cutoff is centred at 570 eV, or 510 eV in HSE06. The cell's edges are free and its angles held, but for the monoclinic phase's own. The polar phase's long axis is a, its polar and spacer layers alternate along b, and its polar axis is c. Space groups are those of the pure oxides. Each phase was tested for a plateau by relaxing its atoms further, towards 0.001 eV/Å, and then its cell if they moved, and any fall of over 0.5 meV per formula unit was kept. The cations are in one fixed quasi-random arrangement. Coordinations are Hoppe's effective ones, with their weighted bond lengths. PET-MAD tried each compensating vacancy or guest anion on each site in turn, separately in each stress-free phase. The search for the tetragonal phase leans against forms in which Hf and Zr lose their eighth bond, and of two searches for a sevenfold phase, one that keeps it whole is preferred to one that half collapses. Two cells' levels are lined up by the mean electrostatic potential at their O atoms. There is no vibrational, surface or interface energy.", "known_errors": ["The checks against measurements give mean differences, for r²SCAN+rVV10 unless another method is named. Our marks were set beforehand. A value's is in brackets, and changes between compositions or stresses have to be within 50% of their size, with 80% going the right way.", "The polar phase's lattice constants, against measured ones of HfO2 with Ce, Y or Zr and of ZrO2: 0.6% off on 16 values (mark 1%). This met our marks.", "The HSE06 gap, against a film of Hf0.5Zr0.5O2: 6% too high on 1 value (mark 10%). This met our marks.", "The tetragonal phase's energy over the monoclinic's at 0 K, against the heats of that change in hot HfO2 and ZrO2: 28% too high on 2 values (mark 30%); the change is 98% off. This missed our marks.", "Whether the dopants with which one lab found a high remanent polarisation (Y, La, Sr, Ba, Nd, Sm and Er) favour polar over monoclinic HfO2, at 6.25%, more than those with a low one (Al, Ga, In, Mg, Co and Ni): 42 of 42 pairs go the right way. This met our marks. The order within either group wasn't tested.", "Which way HfO2's phases move with more Y, Sr, Ba, Mg or Ce, against experiment: 5 of 6 go the right way. This met our marks. The wrong one is Mg's.", "Other dopants weren't checked, nor the effects of vacancies or strain.", "VASP's r²SCAN+rVV10 differs by 6% on 23 energies (of 36 meV per formula unit on average).", "In undoped crystals, on 33 energies (of 47 meV per formula unit on average), the differences from the RPA are 6% for r²SCAN+rVV10, 33% for r²SCAN, 13% for PBEsol, 35% for LDA and 50% for HSE06.", "A doped cell's stress-free phases are searched twice, the second time harder. So a lower form may remain.", "Another quasi-random arrangement of the dopants changed 84 energies between phases by 24% on average, and 28 meV per formula unit at most."], "doubts": ["Some of these results are doubtful; see the notes after them."], "energy_over_the_polar_phase_meV_per_formula_unit": {"monoclinic (P2₁/c)": {"r²SCAN+rVV10": -35.1, "r²SCAN": -51.8, "PBEsol": -51.4, "LDA": -39.8, "HSE06": -61.4, "methods_agree_on_the_sign": "yes"}, "antipolar orthorhombic (Pbca)": {"r²SCAN+rVV10": -18.5, "r²SCAN": -15.4, "PBEsol": -15.1, "LDA": -16.9, "HSE06": -12.0, "methods_agree_on_the_sign": "yes"}, "tetragonal (P4₂/nmc)": {"r²SCAN+rVV10": 45.1, "r²SCAN": 48.2, "PBEsol": 42.4, "LDA": 31.2, "HSE06": 45.1, "methods_agree_on_the_sign": "yes"}, "non-polar orthorhombic (Pbcn)": {"r²SCAN+rVV10": 94.9, "r²SCAN": 54.9, "PBEsol": 90.7, "HSE06": 34.2, "methods_agree_on_the_sign": "yes among these, but there is no value in LDA"}}, "lowest_of_these": {"r²SCAN+rVV10": "monoclinic", "r²SCAN": "monoclinic", "PBEsol": "monoclinic", "LDA": "monoclinic", "HSE06": "monoclinic"}, "changes": {"from": "Hf0.75Zr0.25O2, stress-free", "the monoclinic (P2₁/c) phase's energy over the polar phase's, in meV per formula unit": {"r²SCAN+rVV10": 6.4, "r²SCAN": 6.9, "PBEsol": 7.2, "LDA": 7.0, "HSE06": 6.1, "methods_agree_on_the_sign": "yes"}, "the antipolar orthorhombic (Pbca) phase's energy over the polar phase's, in meV per formula unit": {"r²SCAN+rVV10": -0.2, "r²SCAN": -0.9, "PBEsol": 0.3, "LDA": 0.4, "HSE06": 0.0, "methods_agree_on_the_sign": "too close to tell"}, "the tetragonal (P4₂/nmc) phase's energy over the polar phase's, in meV per formula unit": {"r²SCAN+rVV10": -22.4, "r²SCAN": -21.2, "PBEsol": -20.4, "LDA": -22.5, "HSE06": -20.5, "methods_agree_on_the_sign": "yes"}, "the non-polar orthorhombic (Pbcn) phase's energy over the polar phase's, in meV per formula unit": {"r²SCAN+rVV10": 17.6, "r²SCAN": 21.3, "PBEsol": 16.5, "HSE06": 26.8, "methods_agree_on_the_sign": "yes among these, but there is no value in LDA"}, "the polar phase's gap, in eV": {"r²SCAN+rVV10": -0.77, "r²SCAN": -0.68, "PBEsol": -0.59, "LDA": -0.66, "HSE06": -0.76, "methods_agree_on_the_sign": "yes"}, "the polar phase's last filled and first empty levels, in eV": {"HSE06": [0.01, -0.75]}}, "phases": {"polar orthorhombic (Pca2₁)": {"search": "PET-MAD relaxed 91 starts, of which 91 kept this phase, and r²SCAN+rVV10 refined 7.", "r²SCAN+rVV10": {"a_b_c_A": [5.244, 5.033, 5.073], "volume_per_cation_site_A3": 33.47, "by_element": {"Ca": {"coordination": 5.9, "bond_A": 2.295, "bader_charge_e": 1.58}, "Hf": {"coordination": 6.7, "bond_A": 2.131, "bader_charge_e": 2.73}, "Zr": {"coordination": 6.6, "bond_A": 2.135, "bader_charge_e": 2.68}, "O": {"coordination": 3.4, "bond_A": 2.133, "bader_charge_e": -1.36}}, "mean_anion_shifts_from_fluorite_A": {"tetragonal_along_a": 0.343, "polar_along_c": 0.276, "antipolar_along_c": 0.274}, "rms_shift_from_the_pure_phase_A": 0.08}, "r²SCAN": {"a_b_c_A": [5.26, 5.044, 5.088]}, "PBEsol": {"a_b_c_A": [5.239, 5.029, 5.069]}, "LDA": {"a_b_c_A": [5.193, 4.99, 5.025]}, "gap_eV": {"r²SCAN+rVV10": 3.91, "r²SCAN": 3.99, "PBEsol": 3.53, "LDA": 3.48, "HSE06": 5.06}, "lowest_sites_found": [{"what": "anion vacancy", "bonded_sites": ["Ca", "Hf", "Zr"], "nearest_dopant_A": 2.0}]}, "monoclinic (P2₁/c)": {"search": "PET-MAD relaxed 91 starts, of which 91 kept this phase, and r²SCAN+rVV10 refined 10.", "r²SCAN+rVV10": {"a_b_c_A": [5.283, 5.113, 5.197], "angles_deg": [90.0, 90.0, 99.3], "volume_per_cation_site_A3": 34.63, "by_element": {"Ca": {"coordination": 5.9, "bond_A": 2.268, "bader_charge_e": 1.57}, "Hf": {"coordination": 6.7, "bond_A": 2.125, "bader_charge_e": 2.72}, "Zr": {"coordination": 6.6, "bond_A": 2.134, "bader_charge_e": 2.68}, "O": {"coordination": 3.4, "bond_A": 2.131, "bader_charge_e": -1.36}}}, "r²SCAN": {"a_b_c_A": [5.313, 5.136, 5.196], "angles_deg": [90.0, 90.0, 99.5]}, "PBEsol": {"a_b_c_A": [5.29, 5.118, 5.187], "angles_deg": [90.0, 90.0, 99.7]}, "LDA": {"a_b_c_A": [5.234, 5.07, 5.154], "angles_deg": [90.0, 90.0, 99.6]}, "gap_eV": {"r²SCAN+rVV10": 4.14, "r²SCAN": 4.22, "PBEsol": 3.72, "LDA": 3.66, "HSE06": 5.27}, "last_filled_and_first_empty_levels'_shifts_from_the_polar_phase_eV": {"HSE06": [0.03, 0.24]}, "lowest_sites_found": [{"what": "anion vacancy", "bonded_sites": ["Ca", "Hf", "Zr"], "nearest_dopant_A": 2.1}]}, "antipolar orthorhombic (Pbca)": {"search": "PET-MAD relaxed 91 starts, of which 91 kept this phase, and r²SCAN+rVV10 refined 4.", "r²SCAN+rVV10": {"a_b_c_A": [5.236, 5.006, 5.079], "volume_per_cation_site_A3": 33.28, "by_element": {"Ca": {"coordination": 6.0, "bond_A": 2.3, "bader_charge_e": 1.58}, "Hf": {"coordination": 6.8, "bond_A": 2.13, "bader_charge_e": 2.73}, "Zr": {"coordination": 6.7, "bond_A": 2.146, "bader_charge_e": 2.69}, "O": {"coordination": 3.4, "bond_A": 2.135, "bader_charge_e": -1.36}}}, "r²SCAN": {"a_b_c_A": [5.247, 5.02, 5.093]}, "PBEsol": {"a_b_c_A": [5.232, 5.003, 5.074]}, "LDA": {"a_b_c_A": [5.191, 4.962, 5.03]}, "gap_eV": {"r²SCAN+rVV10": 4.32, "r²SCAN": 4.42, "PBEsol": 3.86, "LDA": 3.79, "HSE06": 5.48}, "last_filled_and_first_empty_levels'_shifts_from_the_polar_phase_eV": {"HSE06": [-0.11, 0.31]}, "lowest_sites_found": [{"what": "anion vacancy", "bonded_sites": ["Ca", "Hf", "Hf"], "nearest_dopant_A": 2.0}]}, "tetragonal (P4₂/nmc)": {"search": "PET-MAD relaxed 91 starts, of which 91 kept this phase, and r²SCAN+rVV10 refined 18.", "r²SCAN+rVV10": {"a_b_c_A": [5.172, 5.067, 5.068], "volume_per_cation_site_A3": 33.2, "by_element": {"Ca": {"coordination": 6.6, "bond_A": 2.319, "bader_charge_e": 1.58}, "Hf": {"coordination": 6.6, "bond_A": 2.136, "bader_charge_e": 2.74}, "Zr": {"coordination": 6.6, "bond_A": 2.151, "bader_charge_e": 2.7}, "O": {"coordination": 3.3, "bond_A": 2.143, "bader_charge_e": -1.37}}, "rms_shift_from_the_pure_phase_A": 0.15, "share_of_Hf_and_Zr_with_eight_bonds_of_those_that_vacancies_allow": 0.96}, "r²SCAN": {"a_b_c_A": [5.195, 5.079, 5.08]}, "PBEsol": {"a_b_c_A": [5.161, 5.063, 5.064]}, "LDA": {"a_b_c_A": [5.096, 5.02, 5.021]}, "gap_eV": {"r²SCAN+rVV10": 4.67, "r²SCAN": 4.71, "PBEsol": 4.18, "LDA": 4.14, "HSE06": 5.84}, "last_filled_and_first_empty_levels'_shifts_from_the_polar_phase_eV": {"HSE06": [-0.06, 0.72]}, "lowest_sites_found": [{"what": "anion vacancy", "bonded_sites": ["Ca", "Hf", "Hf", "Hf"], "nearest_dopant_A": 2.1}]}, "non-polar orthorhombic (Pbcn)": {"search": "PET-MAD relaxed 91 starts, of which 91 kept this phase, and r²SCAN+rVV10 refined 8.", "r²SCAN+rVV10": {"a_b_c_A": [5.645, 4.963, 5.196], "volume_per_cation_site_A3": 36.39, "by_element": {"Ca": {"coordination": 5.0, "bond_A": 2.27, "bader_charge_e": 1.59}, "Hf": {"coordination": 5.8, "bond_A": 2.08, "bader_charge_e": 2.73}, "Zr": {"coordination": 5.6, "bond_A": 2.084, "bader_charge_e": 2.69}, "O": {"coordination": 2.9, "bond_A": 2.085, "bader_charge_e": -1.36}}}, "r²SCAN": {"a_b_c_A": [5.716, 4.944, 5.231]}, "PBEsol": {"a_b_c_A": [5.666, 4.952, 5.199]}, "gap_eV": {"r²SCAN+rVV10": 4.1, "r²SCAN": 4.15, "PBEsol": 3.79, "HSE06": 5.26}, "last_filled_and_first_empty_levels'_shifts_from_the_polar_phase_eV": {"HSE06": [-0.27, -0.07]}, "lowest_sites_found": [{"what": "anion vacancy", "bonded_sites": ["Ca", "Hf", "Zr"], "nearest_dopant_A": 2.0}]}}, "r²SCAN+rVV10_structure_of_the_polar_phase": {"cell_A": [[10.489, 0.0, 0.0], [0.0, 10.066, 0.0], [0.0, 0.0, 10.146]], "fractional_positions": {"Ca": "0.0120 0.0083 0.0051", "Hf": "0.0176 0.0098 0.4982; 0.9854 0.2406 0.7505; 0.0184 0.5050 0.4972; 0.9851 0.7414 0.2541; 0.2323 0.0108 0.7512; 0.2641 0.2389 0.9978; 0.2669 0.2406 0.5002; 0.2346 0.5063 0.7519; 0.2696 0.7434 0.5004; 0.5179 0.0108 0.9992; 0.4829 0.2416 0.2495; 0.4840 0.2408 0.7493; 0.5117 0.5049 0.0009; 0.5166 0.5088 0.5022; 0.4831 0.7417 0.2513; 0.4840 0.7427 0.7501; 0.7364 0.0135 0.2463; 0.7363 0.0118 0.7470; 0.7665 0.2417 0.9988; 0.7683 0.2416 0.5005; 0.7338 0.5091 0.7535; 0.7482 0.7375 0.0115; 0.7648 0.7429 0.5016", "Zr": "0.9858 0.2403 0.2473; 0.0150 0.5119 0.0020; 0.9906 0.7344 0.7322; 0.2333 0.0097 0.2502; 0.2357 0.5093 0.2486; 0.2669 0.7447 0.9986; 0.5176 0.0101 0.4990; 0.7346 0.5052 0.2539", "O": "0.1366 0.1505 0.1286; 0.1179 0.1465 0.3770; 0.1329 0.1440 0.6227; 0.1262 0.1569 0.8689; 0.0652 0.4152 0.1812; 0.1840 0.4092 0.4304; 0.0676 0.4110 0.6791; 0.1860 0.4152 0.9342; 0.1323 0.6498 0.1248; 0.1181 0.6450 0.3760; 0.1362 0.6428 0.6218; 0.1117 0.6456 0.8719; 0.0716 0.9080 0.2016; 0.1876 0.9134 0.4403; 0.0637 0.9124 0.6833; 0.1827 0.9019 0.9201; 0.3858 0.1053 0.1227; 0.3686 0.1080 0.3751; 0.3840 0.1070 0.6250; 0.3694 0.1025 0.8746; 0.3175 0.3404 0.1798; 0.4343 0.3413 0.4311; 0.3177 0.3406 0.6804; 0.4336 0.3385 0.9282; 0.3845 0.6052 0.1260; 0.3681 0.6068 0.3761; 0.3847 0.6058 0.6259; 0.3652 0.6064 0.8748; 0.3215 0.8415 0.1793; 0.4351 0.8415 0.4283; 0.3187 0.8408 0.6799; 0.4402 0.8405 0.9300; 0.6311 0.1462 0.1234; 0.6196 0.1458 0.3727; 0.6339 0.1473 0.6242; 0.6162 0.1441 0.8742; 0.5656 0.4088 0.1800; 0.6828 0.4099 0.4332; 0.5683 0.4123 0.6840; 0.6854 0.4153 0.9326; 0.6283 0.6416 0.1308; 0.6157 0.6463 0.3795; 0.6357 0.6454 0.6295; 0.6112 0.6431 0.8792; 0.5749 0.9049 0.1738; 0.6863 0.9097 0.4261; 0.5697 0.9102 0.6795; 0.6990 0.9111 0.9280; 0.8740 0.1158 0.1291; 0.8689 0.1037 0.3759; 0.8845 0.1069 0.6229; 0.8622 0.1151 0.8686; 0.8179 0.3459 0.1761; 0.9318 0.3412 0.4282; 0.8164 0.3429 0.6787; 0.9306 0.3500 0.9239; 0.8791 0.6096 0.1250; 0.8662 0.6075 0.3767; 0.8837 0.6006 0.6238; 0.8659 0.6421 0.8773; 0.8278 0.8491 0.1651; 0.9349 0.8369 0.4360; 0.8208 0.8418 0.6815"}}, "notes_on_the_results": {"doubts": ["In LDA, the Pbcn phase relaxed to a structure nearer to the polar phase. It ended 0.08 Å rms from the pure polar phase, with 0 atoms over 0.7 Å from its sites, and 5% of the way to the antipolar phase."]}, "run_times": ["one phase's search with PET-MAD, and its r²SCAN+rVV10 relaxations in our DFT code, 10 runs (95 atoms): 282 to 2,114 s each on 8 vCPUs (AMD EPYC, AMD EPYC 9755, Intel Xeon).", "tighter r²SCAN+rVV10 relaxations of the phases in our DFT code, 5 runs (95 atoms): 69 to 115 s each on 8 vCPUs (AMD EPYC 9755, Intel Xeon 6975P-C).", "r²SCAN+rVV10 single points in our DFT code, with a search for lower electronic states and Bader charges (95 atoms): 2,331 s on 8 vCPUs (AMD EPYC 9755).", "the phases, bands and saddle relaxed again in r²SCAN, in our DFT code, with steps from PET-MAD (95 atoms): 2,450 s on 8 vCPUs (AMD EPYC 9755).", "tighter r²SCAN relaxations of the phases in our DFT code (95 atoms): 435 s on 8 vCPUs (AMD EPYC 9755).", "r²SCAN single points in our DFT code, with a search for lower electronic states (95 atoms): 1,181 s on 8 vCPUs (AMD EPYC 9755).", "the phases, bands and saddle relaxed again in PBEsol, in our DFT code, with steps from PET-MAD (95 atoms): 1,292 s on 8 vCPUs (AMD EPYC 9755).", "tighter PBEsol relaxations of the phases in our DFT code (95 atoms): 312 s on 8 vCPUs (AMD EPYC 9755).", "PBEsol single points in our DFT code, with a search for lower electronic states (95 atoms): 335 s on 8 vCPUs (AMD EPYC 9755).", "the phases, bands and saddle relaxed again in LDA, in our DFT code, with steps from PET-MAD (95 atoms): 2,490 s on 8 vCPUs (AMD EPYC 9755).", "tighter LDA relaxations of the phases in our DFT code (95 atoms): 268 s on 8 vCPUs (AMD EPYC 9755).", "LDA single points in our DFT code, with a search for lower electronic states (95 atoms): 204 s on 8 vCPUs (AMD EPYC 9755).", "HSE06 single points in our DFT code, with a search for lower electronic states, 2 runs (95 atoms): 76 to 82 s each on one H100.", "r²SCAN+rVV10 single points in our DFT code, with a search for lower electronic states (95 atoms): 204 s on 8 vCPUs (AMD EPYC 9755)."]}